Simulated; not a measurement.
{"material": "amorphous Si₆₇La₂₃B₅Mg₅ oxide", "family": "silicate glasses and oxynitrides", "design": {"base": "Si", "second": "B", "second_percent": 5, "third": "La", "third_percent": 23, "fourth": "Mg", "fourth_percent": 5, "nitrogen": 0}, "nominal_atomic_percent": {"B": 1.78, "La": 8.19, "Mg": 1.78, "O": 64.41, "Si": 23.84}, "method": "One cell of this glass, which learned potentials quenched from the melt and DFT then relaxed. One cell's values scatter about the glass's. Springs kept the hot anions from pairing. So fast a quench leaves more disorder than a real glass has, and the composition may really crystallise or unmix. VASP then calculated the cells in r²SCAN+rVV10 at one k-point, without spin. A cell counts as relaxed if no force is over 0.15 eV/Å. A learned potential proposes how the ions follow a strain or a field, and directions in which it slides are pinned. That can leave one cell's modulus a fifth too high. The moduli are Voigt's averages, an upper bound. Neighbours are counted within 1.32 times the cation's usual distance to its three nearest anions, and their means are over the cations. The mean bond length averages each kind of bond's median. The formation energy is from the elements' crystals and molecules, whose runs had their own cutoff and k-meshes, with no correction. The electrons' responses are plain r²SCAN's. The spectrum is of independent electrons on a finer mesh, with the empty bands raised by HSE06's shift. Tauc's line is fitted where α is 30,000 to 200,000 per cm, and no gap is given where it ends well below the cells' lowest transitions. The index is at 633 nm, from ε∞ in a finite field, with that spectrum's dispersion.", "check_against_measurements": {"summary": "Against measurements on dense films and bulk glasses of oxides and oxynitrides, this method's mean error, and its root-mean-square error in a change, were: density 1% low and 5% (45 cases); Young's modulus 18% low and 21% (29 cases); index 1% high and 3% (34 cases); dielectric constant κ 3% low and 37% (76 cases); Tauc gap 13% low and 23% (31 cases, and 1 with no value). Over amorphous materials of all sorts, they were 1% high and 2% for 50 bond lengths, and 1% high and 13% for 53 coordination numbers. No formation energy or thermal conductivity was compared.", "properties": {"density": {"bar": "met", "least_change_taken_as_resolved": "12%"}, "Young's modulus": {"bar": "missed, with an error in a change of 21% (23% among films), against a bar of 11% and 64% for predicting no change", "least_change_taken_as_resolved": "26%"}, "refractive index": {"bar": "missed, with an error in a change of 4.1% among films, against a bar of 3.5% and 19% for predicting no change", "least_change_taken_as_resolved": "7%"}, "dielectric constant κ": {"bar": "missed, with an error in a change of 37% (45% among films), against a bar of 15% and 90% for predicting no change", "least_change_taken_as_resolved": "57%"}, "Tauc gap": {"bar": "missed, with an error in a change of 23%, against a bar of 9% and 39% for predicting no change", "least_change_taken_as_resolved": "26%"}, "mean bond length": {"bar": "missed, with an error in a change of 2.7% among films, against a bar of 2% and 22% for predicting no change", "least_change_taken_as_resolved": "4%"}, "mean coordination number": {"bar": "missed, with an error in a change of 13% (15% among films), against a bar of 10% and 69% for predicting no change", "least_change_taken_as_resolved": "17%"}}}, "atoms_in_the_cell": {"B": 2, "La": 8, "Mg": 2, "O": 65, "Si": 24}, "density_g_per_cm3": 3.012, "youngs_modulus_gpa": 53.685, "mean_coordination": 4.472, "mean_bond_length_angstrom": 1.889, "formation_energy_ev_per_atom": -3.117, "bulk_modulus_gpa": 35.281, "shear_modulus_gpa": 21.536, "failures": [], "structure_from_the_learned_potential": {"cubic_cell_side_angstrom": 11.727, "positions_angstrom": {"B": [[8.649, 8.373, 10.99], [1.95, 11.071, 9.1]], "La": [[7.732, 4.906, 11.312], [3.586, 7.896, 8.234], [2.09, 5.458, 10.338], [5.972, 1.038, 5.697], [0.358, 0.386, 6.483], [0.553, 9.068, 10.545], [3.819, 9.338, 0.135], [2.712, 1.036, 3.285]], "Mg": [[0.88, 2.949, 0.894], [6.056, 3.164, 8.393]], "O": [[2.609, 10.688, 2.157], [5.953, 9.842, 0.586], [4.239, 9.463, 6.7], [3.667, 8.687, 4.244], [7.862, 5.944, 6.694], [4.865, 2.191, 3.68], [5.113, 8.843, 9.863], [2.786, 2.163, 0.984], [7.602, 2.392, 7.452], [7.867, 10.456, 2.275], [7.585, 9.584, 8.976], [0.222, 6.829, 9.652], [0.328, 0.098, 4.181], [0.778, 10.548, 8.619], [9.2, 9.99, 7.02], [3.175, 4.069, 3.104], [11.372, 9.555, 5.845], [1.2, 4.807, 1.465], [4.665, 1.955, 7.874], [3.549, 3.861, 5.949], [11.382, 4.24, 8.405], [9.24, 9.974, 4.362], [7.023, 1.891, 9.834], [2.014, 1.818, 5.514], [2.551, 0.292, 8.255], [7.53, 2.881, 0.415], [9.884, 7.797, 10.698], [9.717, 6.857, 8.204], [6.76, 11.17, 7.051], [0.342, 1.693, 2.188], [2.062, 10.334, 5.506], [6.26, 7.281, 8.274], [7.561, 7.648, 10.534], [2.477, 10.649, 10.281], [7.557, 0.189, 0.085], [10.268, 5.108, 6.22], [9.574, 7.668, 5.702], [7.029, 4.826, 9.094], [10.891, 2.376, 6.614], [3.281, 5.726, 8.662], [5.491, 4.248, 1.952], [5.415, 4.719, 4.464], [1.634, 7.78, 5.616], [1.41, 8.796, 0.905], [3.503, 5.938, 1.209], [8.588, 9.498, 11.709], [4.293, 11.348, 4.685], [0.96, 4.254, 6.114], [8.793, 0.234, 8.617], [0.091, 3.349, 10.858], [3.216, 2.015, 10.133], [2.342, 6.463, 3.457], [2.147, 2.797, 7.924], [4.247, 3.964, 11.38], [7.59, 0.376, 4.366], [5.564, 4.943, 7.104], [11.683, 10.832, 1.748], [5.863, 6.018, 0.056], [9.948, 5.148, 10.28], [3.889, 6.499, 5.714], [9.739, 0.448, 2.891], [9.503, 2.657, 9.487], [0.828, 9.038, 3.47], [5.252, 1.507, 0.039], [2.533, 7.844, 10.365]], "Si": [[4.589, 5.044, 5.81], [6.573, 8.423, 9.442], [4.776, 3.725, 3.32], [1.221, 9.856, 2.102], [9.412, 6.386, 6.668], [11.236, 3.919, 6.789], [3.717, 9.999, 5.309], [9.76, 9.281, 5.695], [8.571, 11.226, 3.506], [2.91, 7.321, 4.684], [6.753, 5.797, 7.838], [11.338, 0.39, 2.756], [3.241, 1.746, 8.547], [2.424, 5.307, 2.323], [8.005, 10.71, 7.869], [6.861, 1.594, 11.471], [3.872, 2.339, 11.568], [0.999, 9.188, 5.05], [4.802, 5.079, 0.739], [8.313, 1.779, 8.745], [10.721, 3.69, 9.776], [10.39, 6.604, 9.637], [7.411, 10.426, 0.745], [2.154, 3.186, 6.335]]}}, "structure_relaxed_by_dft": {"cubic_cell_side_angstrom": 11.688, "positions_angstrom": {"B": [[8.592, 8.401, 10.959], [1.98, 11.015, 9.107]], "La": [[7.711, 5.053, 11.402], [3.519, 7.826, 8.191], [2.015, 5.453, 10.359], [6.001, 1.089, 5.668], [0.389, 0.388, 6.475], [0.498, 9.064, 10.541], [3.786, 9.271, 0.13], [2.756, 1.006, 3.239]], "Mg": [[0.88, 2.91, 0.894], [6.076, 3.156, 8.408]], "O": [[2.593, 10.586, 2.184], [5.931, 9.847, 0.518], [4.245, 9.382, 6.682], [3.658, 8.645, 4.23], [7.796, 5.902, 6.647], [4.936, 2.19, 3.571], [5.029, 8.828, 9.797], [2.773, 2.096, 0.971], [7.611, 2.411, 7.407], [7.746, 10.432, 2.309], [7.536, 9.57, 8.967], [0.189, 6.845, 9.585], [0.262, 0.033, 4.192], [0.816, 10.482, 8.6], [9.05, 9.906, 6.921], [3.224, 4.068, 3.069], [11.329, 9.493, 5.899], [1.195, 4.765, 1.48], [4.679, 1.972, 7.828], [3.557, 3.82, 5.913], [11.351, 4.246, 8.359], [9.297, 9.898, 4.269], [7.032, 1.84, 9.766], [2.012, 1.807, 5.403], [2.629, 0.228, 8.246], [7.53, 2.968, 0.335], [9.807, 7.788, 10.634], [9.63, 6.832, 8.145], [6.654, 11.193, 7.094], [0.374, 1.641, 2.191], [2.073, 10.304, 5.497], [6.239, 7.255, 8.263], [7.481, 7.678, 10.553], [2.433, 10.652, 10.339], [7.565, 0.255, 0.136], [10.213, 5.066, 6.169], [9.536, 7.605, 5.623], [7.055, 4.824, 9.118], [10.875, 2.354, 6.586], [3.202, 5.663, 8.668], [5.522, 4.357, 1.918], [5.461, 4.673, 4.476], [1.659, 7.756, 5.672], [1.379, 8.683, 0.933], [3.463, 5.993, 1.24], [8.579, 9.516, 0.008], [4.319, 11.308, 4.683], [0.969, 4.241, 6.061], [8.803, 0.211, 8.538], [0.112, 3.383, 10.82], [3.209, 2.034, 10.072], [2.291, 6.417, 3.505], [2.108, 2.688, 7.834], [4.129, 3.985, 11.387], [7.681, 0.341, 4.467], [5.536, 4.9, 7.139], [11.64, 10.74, 1.745], [5.734, 6.067, 11.619], [9.894, 5.139, 10.225], [3.908, 6.454, 5.702], [9.688, 0.434, 2.798], [9.531, 2.6, 9.437], [0.803, 8.961, 3.507], [5.263, 1.579, 0.018], [2.472, 7.833, 10.323]], "Si": [[4.607, 4.998, 5.813], [6.507, 8.414, 9.42], [4.831, 3.742, 3.272], [1.203, 9.753, 2.123], [9.346, 6.341, 6.608], [11.207, 3.905, 6.747], [3.733, 9.955, 5.303], [9.723, 9.22, 5.643], [8.568, 11.165, 3.491], [2.907, 7.284, 4.703], [6.737, 5.768, 7.85], [11.294, 0.349, 2.742], [3.257, 1.717, 8.494], [2.407, 5.298, 2.34], [7.934, 10.675, 7.828], [6.874, 1.643, 11.409], [3.848, 2.344, 11.517], [0.994, 9.151, 5.083], [4.74, 5.129, 0.713], [8.325, 1.761, 8.684], [10.689, 3.691, 9.73], [10.319, 6.6, 9.571], [7.379, 10.438, 0.75], [2.15, 3.154, 6.264]]}}, "run_times": ["melt and quench on the learned potential PET-MAD-S 1.6 (with VASP's single points, to correct its pressure), 6 runs (99 to 101 atoms): 6,932 to 10,114 s each on 4 vCPUs (AMD EPYC).", "r²SCAN+rVV10 relaxation in VASP, 6 runs (99 to 101 atoms): 289 to 2,607 s each on 16 vCPUs (AMD EPYC, Intel Xeon).", "r²SCAN response to a field in VASP, 4 runs (99 to 101 atoms): 2,161 to 2,559 s each on 16 vCPUs (AMD EPYC).", "r²SCAN response to a field in VASP (again, by damped steps, as the Born charges had missed their sum rule) (101 atoms): 2,897 s on 16 vCPUs (AMD EPYC).", "r²SCAN+rVV10 force constants in VASP, 4 runs (99 to 101 atoms): 567 to 1,210 s each on 16 vCPUs (AMD EPYC, Intel Xeon).", "r²SCAN+rVV10 elastic constants in VASP, 6 runs (99 to 101 atoms): 1,304 to 2,407 s each on 16 vCPUs (AMD EPYC, Intel Xeon).", "HSE06 levels in VASP, 4 runs (99 to 101 atoms): 181 to 308 s each on 16 vCPUs (AMD EPYC, Intel Xeon).", "r²SCAN optical spectrum in VASP, 4 runs (99 to 101 atoms): 658 to 961 s each on 16 vCPUs (AMD EPYC, Intel Xeon)."]}